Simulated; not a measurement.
{"formula": "NiIr5S8", "space_group": "F-43m", "property": "orbital make-up of the electronic states", "method": {"name": "r²SCAN, with Löwdin's projections of the states", "program": "our DFT code", "known_error": "In our tests on 61 crystals, our DFT code and VASP agreed within 0.05 eV on a centre and 1 point on a share nine times in ten, but another choice of orbitals often changes a share by 10 to 60% of itself, and typically moves a centre by 0.1 eV, or by 0.3 for an early metal's d and 0.7 for a metal's p."}, "notes": ["Our DFT code projects the states on free atoms' orbitals, made orthogonal by Löwdin's method, and our own script averages over energy, so counts and shares are approximate.", "A shell's centre is the mean energy of the middle 80% of its filled states, over all its element's atoms, and its marks are the means around their 10% and 90% points. Its count includes its share of the bonds, so a formally empty shell has one too.", "Energies are from the Fermi level, and states are counted down to −12 eV, or −17 for S 3p. A shell may have gaps between its marks, so its centre is a mean and needn't be a level. Weight in a distant band can pull a mark far out, and the centre too.", "Densities of states are of both spins, and are converged to about 5%, except beside narrow peaks and in dips. Those at the Fermi level are averaged over about 0.1 eV, so beside a steep edge they take in its tail.", "The rest of the states lies in shells that aren't named, such as most elements' outer s, or in no orbital, as between the atoms. Most metals' empty p shells aren't projected on, so their neighbours' counts and shares take in part of that weight.", "These states are calculated without spin–orbit coupling, which would split Ir 5d."], "values": {"filled_shells": {"Ni 3d": {"electrons_per_atom": 8.8, "centre_eV": -1.69, "lower_mark_eV": -4.0, "upper_mark_eV": -0.6}, "Ir 5d": {"electrons_per_atom": 7.6, "centre_eV": -3.29, "lower_mark_eV": -6.6, "upper_mark_eV": -1.0}, "S 3p": {"electrons_per_atom": 4.4, "centre_eV": -5.18, "lower_mark_eV": -7.4, "upper_mark_eV": -1.6}}, "states_at_the_fermi_level_per_eV_per_atom": 0.55, "mean_states_per_eV_per_atom_in_ranges_from_the_fermi_level": {"−1.5 to 0 eV": 0.69, "−0.3 to 0 eV": 0.35, "0 to 0.3 eV": 0.57, "0 to 1.5 eV": 0.25}, "shares_at_the_fermi_level_percent": {"Ir 5d": 47, "S 3p": 33, "Ni 3d": 10, "the rest": 10}, "states_at_the_fermi_level_per_eV_per_atom_of_its_element": {"Ni 3d": 0.8, "Ir 5d": 0.72, "S 3p": 0.32}}, "structure": {"cell": {"a": 9.768}, "sites": [["Ni", "4a", 0, 0, 0], ["Ir", "4c", 0.25, 0.25, 0.25], ["Ir", "16e", 0.6272, 0.6272, 0.6272], ["S", "16e", 0.3841, 0.3841, 0.3841], ["S", "16e", 0.8695, 0.8695, 0.8695]], "relaxed_in": "r²SCAN", "starting_structure": "a calculated one from the Alexandria database"}, "ground_state": {"method": "r²SCAN", "program": "our DFT code", "energy_above_hull_meV_per_atom": 80, "magnetic_order": "none"}, "notes_on_the_results": {"notes": ["Within 1.5 eV of the Fermi level the density of states, per eV and atom and averaged over about 0.1 eV, is highest (1.50) at the lower end of that range. Unaveraged, it is under 0.002, as in a gap or a very light band, from about +0.52 to +1.17 eV."]}, "run_times": {"this_property": ["Our DFT code, r²SCAN single point with density of states (14 atoms, 7×7×7 k-mesh, 12×12×12 k-mesh for the density of states): 27 s on 16 vCPUs (AMD EPYC)."]}}